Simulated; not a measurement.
{"formula": "MnIrSi", "space_group": "Pnma", "property": "magnetic ground state among collinear orders", "method": {"name": "r²SCAN", "program": "dft", "known_error": "On metals of V to Ni other than oxides and halides in our tests, it told rightly whether a magnet has a net moment or is an antiferromagnet in 82 of 96, made strong magnets' net moments 14% too large on average, and gave moments to 13 of 22 that have no magnetic order."}, "notes": ["The moments are spins alone, and a site's is that within a sphere whose radius is about 0.4 of its atom's shortest bond.", "The values with spin–orbit coupling rest on a further run, with no atom moved and the spins started along c. All the others leave it out.", "r²SCAN can give a metal moments that are too large, or that the real one lacks, and can choose the wrong order.", "r²SCAN's large moments on Mn made several metals' volumes over 5% too large in our tests."], "caution": "Some of these results are doubtful; see the notes after them.", "values": {"magnetic_order": "antiferromagnetic", "kind_of_order_is_decided_in_this_method": true, "net_moment_μB_per_formula_unit": 0.0, "site_moments_μB": {"Mn": [3.86, -3.86, 3.82, -3.82], "Ir": [0.09, -0.09, 0.04, -0.04]}, "with_spin_orbit": {"sizes_of_spin_moments_μB": {"Mn": 3.83}}, "without_it_on_the_same_k_points": {"sizes_of_spin_moments_μB": {"Mn": 3.84}}, "list_of_orders": [{"order": "the ground state's order (spins opposed in all of the Mn–Mn pairs at 3.23 Å, half at 3.25 Å and none at 3.86 Å)", "energy_meV_per_magnetic_atom": -14.4}, {"order": "parallel spins", "energy_meV_per_magnetic_atom": 0}, {"order": "spins opposed in half of the Mn–Mn pairs at 3.23 Å, half at 3.25 Å and none at 3.86 Å", "energy_meV_per_magnetic_atom": 84}, {"order": "spins opposed in half of the Mn–Mn pairs at 3.23 Å, all at 3.25 Å and all at 3.86 Å", "energy_meV_per_magnetic_atom": 86}]}, "structure": {"cell": {"a": 6.248, "b": 3.836, "c": 7.12}, "sites": [["Mn", "4c", 0.0239, 0.25, 0.1727], ["Ir", "4c", 0.1609, 0.25, 0.5604], ["Si", "4c", 0.2807, 0.25, 0.8717]], "relaxed_in": "r²SCAN", "starting_structure": "a calculated one from the Materials Project"}, "ground_state": {"method": "r²SCAN", "program": "dft", "energy_above_hull_meV_per_atom": 0}, "notes_on_the_results": {"notes": ["By their coarse meshes of k-points, the list's energies can be several meV off.", "Spins are opposed in all of the Mn–Mn pairs at 3.13 Å and in half at 3.31 Å. The spins form (101) layers 1.6 to 3.1 Å apart, two up and two down.", "This is the lowest state found from 14 collinear starts. The list's distances and energies, per Mn, are from rougher runs with fewer k-points, on the structure relaxed from parallel spins. With the two compared states relaxed and with the full k-points, this state lies 24 meV per Mn below parallel spins. The list leaves out further states, from +86 up.", "In its magnetic order, a distortion shifts atoms by up to 0.01 Å, which is averaged out in the structure that is given."]}}